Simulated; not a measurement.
{"formula": "Cs3Sr2UO6", "space_group": "C2/m", "property": "orbital make-up of the electronic states", "method": {"name": "r²SCAN+U (U = 1 eV on uranium), with Löwdin's projections of the states", "program": "dft", "known_error": "We haven't tested it with a U on an f shell, and without a U another choice of orbitals often changes a share by 10 to 60% of itself, and typically moves a centre by 0.1 eV, or by 0.3 for an early metal's d and 0.7 for a metal's p."}, "notes": ["The DFT code projects the states on free atoms' orbitals, made orthogonal by Löwdin's method, and our own script averages over energy, so counts and shares are approximate.", "A shell's centre is the mean energy of the middle 80% of its filled states, over all its element's atoms, and its marks are the means around their 10% and 90% points. Its count includes its share of the bonds, so a formally empty shell has one too.", "What a shell has below the lowest energy that is counted, as in the 2s bands of N, O and F, is left out, so its count can be short.", "Energies are from the valence-band top, and states are counted down to −12 eV, or −17 for Cs 5p. A shell may have gaps between its marks, so its centre is a mean and needn't be a level. Weight in a distant band can pull a mark far out, and the centre too.", "The U lowers the filled states of the shell that it acts on and raises the empty ones, so these figures depend on its size.", "In reality the 5f states of U are much changed by spin–orbit coupling and by correlation, which are left out, so their figures are only a rough guide.", "The shares of the highest filled and the lowest empty state are means over any states that are degenerate with them. Those within 0.3 eV can differ, since a flatter band nearby can outweigh that state.", "The empty d shell of Sr is projected on for the shares, and not for the counts.", "The empty d shell of Cs isn't projected on, so the other atoms' shares take in part of that weight.", "The d shells of Sr and U are wide enough to take in part of the neighbours' states, so their weight in the filled states can be too high.", "These states are calculated without spin–orbit coupling, which would split Cs 5p.", "The remaining notes are on the crystal's structure and ground state.", "The ground state's moments on uranium are the spins alone, without the orbital moments that spin–orbit coupling brings. The real moments on uranium, and their order, may be quite different, or they may vanish.", "In our tests on UO₂, CeO₂ and CeF₃, the gap in r²SCAN+U was about 1 to 3 eV too narrow (against the measured gaps in Chen and Kaltsoyannis, J. Phys. Chem. C 126, 11426, 2022; Lukens et al., Chemical Science, 2023; and Itoh et al., Journal of Luminescence, 2009).", "With spin–orbit coupling a gap in r²SCAN+U is usually too narrow, so it needn't be nearer the real one than the gap without.", "r²SCAN+U can choose the wrong magnetic order, or give one to a crystal that really has none."], "caution": "Some of these results are doubtful; see the notes after them.", "values": {"filled_shells": {"Cs 5p": {"electrons_per_atom": 5.9, "centre_eV": -9.31, "lower_mark_eV": -10.4, "upper_mark_eV": -8.6}, "U 6d": {"electrons_per_atom": 1.7, "centre_eV": -3.39, "lower_mark_eV": -4.5, "upper_mark_eV": -2.9}, "U 5f": {"electrons_per_atom": 2.6, "centre_eV": -1.4, "lower_mark_eV": -2.7, "upper_mark_eV": 0.0}, "O 2p": {"electrons_per_atom": 5.1, "centre_eV": -2.48, "lower_mark_eV": -3.5, "upper_mark_eV": -1.6}}, "shares_within_0.3_eV_of_the_valence_band_top_percent": {"U 5f": 98, "O 2p": 1, "the rest": 1}, "shares_within_0.3_eV_of_the_conduction_band_bottom_percent": {"Sr 4d": 21, "U 5f": 5, "U 6d": 3, "O 2p": 1, "the rest": 70}, "shares_of_the_highest_filled_state_percent": {"U 5f": 99}, "shares_of_the_lowest_empty_state_percent": {"Sr 4d": 25, "U 6d": 4, "O 2p": 2, "the rest": 68}, "other_spins_edge_below_the_valence_band_top_eV": 1.36, "other_spins_edge_above_the_conduction_band_bottom_eV": 0.01, "top_and_bottom_have_opposite_spins": false}, "structure": {"cell": {"a": 6.405, "b": 11.085, "c": 7.161, "beta": 107.14}, "sites": [["Cs", "2a", 0, 0, 0], ["Cs", "4g", 0, 0.3311, 0], ["Sr", "4h", 0, 0.1665, 0.5], ["U", "2d", 0, 0.5, 0.5], ["O", "4i", 0.2691, 0, 0.6748], ["O", "8j", 0.2014, 0.3558, 0.6706]], "relaxed_in": "r²SCAN+U (U = 1 eV on uranium)", "starting_structure": "a calculated one from the Alexandria database"}, "ground_state": {"method": "r²SCAN+U", "program": "dft", "energy_above_hull_meV_per_atom": 0, "magnetic_order": "ferromagnetic", "kind_of_order_is_decided_in_this_method": false}, "notes_on_the_results": {"notes": ["The highest energy at which Cs 5p holds most of the states is −8.29 eV, and the next band begins 4.40 eV above that.", "The rest of the states lies in shells that aren't named, such as most elements' outer s, or in no orbital, as between the atoms. At the conduction-band bottom it is so large that the named shells are a poor description. Most metals' empty p shells aren't projected on, so their neighbours' counts and shares take in part of that weight.", "The remaining notes are on the crystal's structure and ground state.", "The magnetic order is undecided, since the lowest states are too close to rank with confidence.", "The electrons with a U may settle in several states, and this is the lowest that a search found in this cell."]}, "run_times": {"this_property": ["r²SCAN+U single point with density of states, 2 runs (12 atoms, 100 k-points, 968-point k-mesh for the density of states, spin-polarised): 1.8 min each on 16 vCPUs (Intel Xeon).", "Of these, the runs added for the analysis of the shells (methods run: r²SCAN+U) used 28 vCPU-minutes.", "Of these, the runs added for the analysis of the band edges (methods run: r²SCAN+U) used 28 vCPU-minutes.", "A calculation may also rest on runs that weren't added for it."]}}